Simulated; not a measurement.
{"formula": "Ca2In3Ga2", "space_group": "C2/m", "property": "relaxed structure and formation energy", "method": {"name": "r²SCAN", "program": "dft", "known_error": "On alloys and other crystals with few anions or none in our tests, it missed measured formation enthalpies by 0.05 eV per atom and volumes by 1.5% on average. Its competing phases and elements may have used any of our builds. Put on one zero, their energies agreed within 0.13 meV per atom in nine of ten, but about one magnetic run in fifty ended in another state."}, "notes": ["A learned potential took the relaxation's first steps, and DFT finished it. No distortion of lower symmetry was looked for, except any that an order of spins or orbitals brings, so the crystal may be unstable against one.", "The hull is built from a list of measured and predicted phases of these elements, in the same method. Most of those were relaxed by a learned potential and then loosely by DFT, which in a few left the potential's cell as it was.", "The states at the Fermi level are averaged over about 0.1 eV.", "A label such as In1 counts that element's sites, in the structure's order.", "The formation energy is relative to fcc Ca, tetragonal In and α-Ga.", "Our list of phases has no other structure of this formula, so none was compared."], "values": {"formation_energy_eV_per_atom": -0.448, "energy_above_hull_meV_per_atom": 84, "cohesive_energy_eV_per_atom": 2.88, "band_gap_eV": 0.0, "states_at_fermi_level_per_eV_per_atom": 0.45, "unenhanced_sommerfeld_coefficient_mJ_per_K2_per_mol_of_atoms": 1.06, "density_g_per_cm3": 5.48, "volume_Å3_per_atom": 24.42, "magnetic_order": "none", "dimensions_of_bonding": 3, "is_polar": false, "nearest_neighbours_Å": {"Ga–Ga": 2.53, "In–Ga": 2.79, "Ca–Ga": 3.15}, "neighbours": {"Ca": "5 Ga (2 at 3.15, 1 at 3.19 and 2 at 3.25 Å) and 7 In at 3.37 to 3.57 Å", "In1": "2 Ga at 2.79 Å (180° apart), 6 In (4 at 3.34 and 2 at 3.47 Å) and 4 Ca at 3.39 Å [cuboctahedron]", "In2": "2 Ga at 2.83 Å (105° apart), 5 In (2 at 3.27, 2 at 3.34 and 1 at 3.47 Å) and 5 Ca at 3.37 to 3.57 Å [distorted cuboctahedron]", "Ga": "1 Ga at 2.53 Å, 3 In (1 at 2.79 and 2 at 2.83 Å) and 5 Ca (2 at 3.15, 1 at 3.19 and 2 at 3.25 Å)"}, "shortest_distances_of_other_pairs_Å": {"Ca–Ca": 3.82}, "lowest_mixture_of_other_formulas": [{"formula": "CaIn2", "space_group": "P6_3/mmc", "share_of_atoms": 0.643, "formation_energy_eV_per_atom": -0.594, "structure_is_from": "the Materials Project"}, {"formula": "CaGa4", "space_group": "I4/mmm", "share_of_atoms": 0.357, "formation_energy_eV_per_atom": -0.422, "structure_is_from": "the Materials Project"}], "energy_above_that_mixture_meV_per_atom": 84}, "structure": {"cell": {"a": 11.082, "b": 4.472, "c": 6.955, "beta": 97.16}, "sites": [["Ca", "4i", 0.375, 0, 0.6658], ["In", "2a", 0, 0, 0], ["In", "4i", 0.31, 0, 0.1553], ["Ga", "4i", 0.0853, 0, 0.6386]], "relaxed_in": "r²SCAN", "before_relaxation": {"source": "a calculated one from the Alexandria database", "space_group": "C2/m", "cell": {"a": 11.103, "b": 4.526, "c": 7.044, "beta": 97.73}, "sites": [["Ca", "4i", 0.3769, 0, 0.6649], ["In", "2a", 0, 0, 0], ["In", "4i", 0.3066, 0, 0.1521], ["Ga", "4i", 0.0883, 0, 0.6381]]}}, "notes_on_the_results": {"notes": ["No lower state came from starting with parallel or opposed spins."]}, "run_times": {"relaxation_and_ground_state": ["The learned potential PET-MAD, first guess at the structure, which DFT may not use (7 atoms): 13 s on 4 vCPUs (AMD EPYC).", "r²SCAN single point, 8 runs (7 atoms): from 10 s (200 k-points, light settings) to 25 s (200 k-points, spin-polarised, light settings) on 4 vCPUs (AMD EPYC), summing to 2.1 min.", "r²SCAN single point, 5 runs: from 9 s (7 atoms, 576 k-points) to 13 s (14 atoms, 120 k-points, spin-polarised, light settings) on 16 vCPUs (AMD EPYC), summing to 57 s.", "r²SCAN relaxation (7 atoms, 240 k-points, 6 steps): 11 s on 16 vCPUs (AMD EPYC).", "r²SCAN single point with band energies (7 atoms, 288 k-points, bands at 353 k-points): 14 s on 16 vCPUs (AMD EPYC).", "Together these used 31 vCPU-minutes."]}}